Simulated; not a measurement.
{"formula": "LaPt2GeSi", "space_group": "P4/nmm", "property": "optical response and colour of a metal", "method": {"name": "r²SCAN", "program": "dft", "known_error": "In our tests on 21 metals, its reflectance near 633 nm missed the measured one by 4 percentage points in the median, but by 19 to 28 in copper, TiN and AuAl₂, and in an earlier test by 38 in VN."}, "notes": ["The spectrum is that of independent particles, without local fields or spin–orbit coupling. The free electrons' damping isn't calculated, but taken as 0.1 eV. The transitions between bands are smeared by 0.1 eV, and their lifetimes, which would smooth peaks and dips, are left out.", "A reflectance is a flat surface's at normal incidence, and the colour is that of its mirror reflection in daylight. They and ε are means over polarisations. The film is free-standing and has that mean ε, and the sunlight is AM1.5G. The sphere is far smaller than the wavelength, and a value for a range is a mean over photon energy. The dip is the lowest clear local minimum from 390 to 750 nm, and its place is only rough.", "r²SCAN misplaces the f levels of La, so the transitions from or to them are unreliable.", "The lowest plasmon is taken as the first energy at which ε₁ rises through zero with an ε₂ under 2, or under 5 if that zero is sharp. The strongest peak of energy loss can lie far higher. Over 8 eV ε₁ often grazes zero, so the plasmon can be many eV wide, and another zero could have counted. Its energy hasn't been tested against measurement."], "structure": {"origin_choice": 2, "cell": {"a": 4.361, "c": 9.918}, "sites": [["La", "2c", 0.25, 0.25, 0.2536], ["Pt", "2a", 0.75, 0.25, 0], ["Pt", "2c", 0.25, 0.25, 0.6331], ["Ge", "2b", 0.75, 0.25, 0.5], ["Si", "2c", 0.25, 0.25, 0.8765]], "relaxed_in": "r²SCAN", "starting_structure": "a calculated one from the Open Quantum Materials Database"}, "values": {"unscreened_plasma_energy_of_free_electrons_eV": 4.58, "least_unscreened_plasma_energy_over_polarisations_eV": 1.82, "polarisation_of_plasmon_and_onset": "across c", "lowest_plasmon_eV": 15.72, "interband_onset_eV": null, "reflectance_percent": {"450 nm": 47, "550 nm": 42, "633 nm": 53, "650 nm": 54}, "permittivity_at_633_nm": {"ε1": -3.7, "ε2": 12}, "dip_in_reflectance": {"wavelength_nm": 530, "reflectance_percent": 41}, "interband_ε2": {"0.5 eV": 53, "0.75 eV": 41, "1 eV": 33, "1.25 eV": 27, "1.5 eV": 19, "2 eV": 12, "3 eV": 8.0, "5 eV": 8.3}, "plasmonic_quality_−ε1/ε2_at_633_nm": 0.3, "colour_CIELAB": {"L*": 73, "a*": 8, "b*": 0, "C*": 8}, "sunlight_absorbed_by_an_opaque_piece_percent": 42, "daylight_through_a_10_nm_film_percent": 37, "width_of_hyperbolic_range_eV": 0.0, "absorption_of_a_small_sphere_in_water_um2_per_um3": {"400 to 700 nm": 22, "700 to 1350 nm": 6.2}, "mean_interband_ε2_from_800_to_2500_nm": 34}, "ground_state": {"method": "r²SCAN", "program": "dft", "energy_above_hull_meV_per_atom": 0, "magnetic_order": "none"}, "notes_on_the_results": {"notes": ["The free electrons' plasma energy is 4.58 eV (5.5 across c and 1.8 along c). The plasmon is given for light polarised across c, where the crystal conducts best. That polarisation's ε₁ first rises through zero at 2.22 eV, but with an ε₂ of 11 that is too damped to count as a plasmon. The lowest zero that is sharp, or has little loss, is the plasmon at 15.72 eV.", "Up to 8 eV, the mean ε₂ of the transitions between bands has a local peak of 10 at 4.4 eV. For light polarised across c, the ε₂ of the transitions between bands is already over 1 at 0.3 eV, the lowest energy that is looked at, so no onset is given. A clear window, in which it stays under 1 just above the plasmon, is looked for only where the plasmon lies under 5 eV.", "At 633 nm, depending on the polarisation, it reflects 51% across c and 59% along c, a contrast of 8 points.", "Between 0.5 and 5 eV, a small sphere of it in water absorbs with its most prominent peak at 3.08 eV, where its cross-section for each volume is 34 μm² per μm³ and ε is −0.79 + 7.3i for the polarisation that absorbs most. By 5 eV that cross-section has risen further, to 49. The sphere's plasmon needs ε₁ near −3.5 and a small ε₂.", "From 5.78 eV to 6.68 eV, ε₁ is negative for one polarisation and positive for another, and that is the widest of several such stretches. But to count as hyperbolic it has to be larger in size than ε₂ in both, and no such range is 0.05 eV wide. Within that stretch it comes nearest at 6.08 eV, where ε is 2.4 + 7.4i across c and −1.9 + 8.5i along c."]}, "run_times": {"this_property": ["r²SCAN single point with independent-particle optics (10 atoms, 294 k-points, 147-point k-mesh for the optics, 167 bands, k·p interpolation between the k-points): 78 s on 4 vCPUs (AMD EPYC)."]}}